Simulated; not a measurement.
{"formula": "La2AgZn3Ga4", "space_group": "P-4m2", "property": "plasma frequency and Fermi velocity", "method": {"name": "r²SCAN", "program": "The DFT code and BoltzTraP2 26.3.1", "known_error": "In our tests on 28 metals, its plasma frequencies missed the measured ones by 13% in the median and were mostly too high, most of all in the magnets Fe and FeSn, at 1.7 and 2.6 times the measured."}, "notes": ["BoltzTraP2 interpolated the bands from 660 irreducible k-points. The sums over the Fermi surface are at 300 K, without spin–orbit coupling. The plasma frequency is Drude's, unscreened. All electrons are taken to have one mean free path λ, which isn't calculated. Correlations that make electrons heavier are left out."], "values": {"plasma_frequency_eV": 4.75, "rms_fermi_velocity_1e5_m_per_s": 7.27, "resistivity_times_mean_free_path_1e-16_ohm_m2": 16.3, "lowest_plasma_frequency_eV": 4.16, "highest_plasma_frequency_eV": 5.01, "resistivity_times_mean_free_path_along_best_axis_1e-16_ohm_m2": 14.3, "resistivity_times_mean_free_path_along_worst_axis_1e-16_ohm_m2": 22.8}, "structure": {"cell": {"a": 4.341, "c": 10.567}, "sites": [["La", "2g", 0, 0.5, 0.2547], ["Ag", "1a", 0, 0, 0], ["Zn", "1b", 0.5, 0.5, 0], ["Zn", "2g", 0, 0.5, 0.631], ["Ga", "1c", 0.5, 0.5, 0.5], ["Ga", "1d", 0, 0, 0.5], ["Ga", "2g", 0, 0.5, 0.865]], "relaxed_in": "r²SCAN", "starting_structure": "a calculated one from the Alexandria database"}, "ground_state": {"method": "r²SCAN", "program": "dft", "energy_above_hull_meV_per_atom": 28, "magnetic_order": "none"}, "notes_on_the_results": {"notes": ["The plasma frequency is 5.01 eV in the ab plane and 4.16 along c, with a root mean square of 4.75. On their own k-mesh, these sums have 0.32 states per eV and atom at the Fermi level.", "The resistivity times λ is 14.3 × 10⁻¹⁶ Ω m² in the ab plane and 22.8 along c, with a harmonic mean of 16.3."]}, "run_times": {"this_property": ["r²SCAN single point with band energies (10 atoms, 256 k-points, bands at 50 k-points): 25 s on 4 vCPUs (AMD EPYC).", "r²SCAN single point with band energies, 6 runs (10 atoms, 256 k-points): from 15 s (bands at 115 k-points) to 31 s (bands at 320 k-points) on 16 vCPUs (AMD EPYC), summing to 2.5 min.", "BoltzTraP2, band interpolation and Boltzmann transport, 4 runs (10 atoms, 5 bands): from 5 s (50 irreducible k-points) to 10 s (660 irreducible k-points) on 4 vCPUs (AMD EPYC), summing to 29 s.", "Together these used 43 vCPU-minutes."]}}